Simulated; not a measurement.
{"formula": "Rb3Cd2Cl7", "space_group": "I4/mmm", "property": "band gap under pressure", "method": {"name": "r²SCAN+rVV10, from cells of slightly less and more volume with the shape and atoms relaxed, at 0 K", "program": "dft", "known_error": "In our tests of r²SCAN on nine mostly stiff crystals without moments, the gap's dE/d ln V was on average 1.0 eV from the measured one and its dE/dP 7 meV per GPa, though a soft crystal's error per GPa can be many times that."}, "notes": ["The remaining notes are on the crystal's structure and ground state.", "The gap of a halide in r²SCAN+rVV10 is typically 25 to 35% too narrow, by our tests."], "values": {"gap_slope_with_pressure_meV_per_GPa": 49.2, "gap_slope_with_log_volume_eV": -1.41, "least_direct_gap_slope_with_log_volume_eV": -3.3, "hydrostatic_bulk_modulus_GPa": 28.6}, "structure": {"cell": {"a": 5.178, "c": 26.273}, "sites": [["Rb", "2a", 0, 0, 0], ["Rb", "4e", 0, 0, 0.18], ["Cd", "4e", 0, 0, 0.3999], ["Cl", "2b", 0, 0, 0.5], ["Cl", "4e", 0, 0, 0.3024], ["Cl", "8g", 0, 0.5, 0.095]], "relaxed_in": "r²SCAN+rVV10", "starting_structure": "a calculated one from the Materials Cloud three-dimensional crystals database, as copied in the data set Massive Atomic Diversity"}, "ground_state": {"method": "r²SCAN+rVV10", "program": "dft", "energy_above_hull_meV_per_atom": 15, "band_gap_eV": 3.22, "magnetic_order": "none"}, "notes_on_the_results": {"notes": ["With 2% less and more volume (steps of 0.02 in ln V), and the shape and atoms relaxed, the pressure changes by +0.60 and −0.54 GPa, which is a bulk modulus of 28.6 GPa. Each 1% of volume changes a by 0.33% and c by 0.34%.", "The r²SCAN+rVV10 gap changes by +25 meV when squeezed and by −31 meV when stretched, so dE/d ln V is −1.41 eV and dE/dP is 49.2 meV per GPa.", "The least direct gap changes by +67 meV when squeezed and by −65 meV when stretched, so its dE/d ln V is −3.30 eV and its dE/dP is 115.2 meV per GPa."]}, "run_times": {"this_property": ["r²SCAN+rVV10 relaxation in a fixed cell, 5 runs (12 atoms, 100 k-points): from 9 s (2 steps) to 12 s (4 steps) on 16 vCPUs (AMD EPYC), summing to 53 s.", "r²SCAN+rVV10 single point with band energies, 3 runs (12 atoms, 25 k-points): from 11 s (bands at 20 k-points) to 11 s (bands at 21 k-points) on 4 vCPUs (AMD EPYC), summing to 33 s.", "Together these used 16 vCPU-minutes."]}}